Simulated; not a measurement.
{"series": "CH3NH* → CH2NH* + H*, on the clean faces of conductors", "what_changes": "the face", "about": "These values are gathered from the members' own records, and the series may have further members that aren't given here. A pair of members is compared in the methods that have both. The methods disagree on it if two put it in opposite orders, each by more than any stated margin, and it's otherwise too close to tell if one is within that margin. Signs are counted likewise. A percentage is null where the mean size is within the margin. Agreement between methods doesn't show that they're right.", "quantities": [{"quantity": "the reaction's energy, in eV", "methods_and_checks": ["Plane-wave PAW DFT. rev-vdW-DF2 made the structures and vibrations, from starts that learned potentials proposed, and r²SCAN+rVV10, optB88-vdW and RPBE are single points on those structures. optB88-vdW is close kin to rev-vdW-DF2, so their agreement shows little, and RPBE has no dispersion, so it binds large fragments too weakly. A star marks what is adsorbed. Each fragment is alone in its cell on a clean face, where a film that grows is crowded and rough. Energies are electronic, with no zero-point energy unless they say so. Against 9 binding energies of H, O and small molecules on Ru, Rh and Ir, derived from measurements, the mean absolute error was 0.33 eV (29% of the mean size) in rev-vdW-DF2, 0.49 (43%) in r²SCAN+rVV10, 0.33 (29%) in optB88-vdW and 0.29 (25%) in RPBE. In rev-vdW-DF2, all of them were too strong. RPBE's error is mostly that of NH₃ and two alkanes, which it binds too weakly or not at all. In rev-vdW-DF2, 7 differences between them of over 0.2 eV (0.61 on average) were 25% off, and 100% had the right sign. So rev-vdW-DF2 missed our pass mark (0.2 eV and 25%, with differences under 50% off and 85% right in sign). Trends between faces are barely tested. No measured case had a halogen, a precursor or a large ligand, or was on Mo or a compound."], "members": [{"member": "Al₃Sc(111)", "rev-vdW-DF2": -0.13, "r²SCAN+rVV10": -0.2, "optB88-vdW": -0.12, "RPBE": 0.12}, {"member": "Al₃Ta(110)", "rev-vdW-DF2": 1.19, "r²SCAN+rVV10": 1.3, "optB88-vdW": 1.2, "RPBE": 1.45}, {"member": "Al₃Ti(110)", "rev-vdW-DF2": 0.82, "r²SCAN+rVV10": 0.94, "optB88-vdW": 0.81, "RPBE": 1.16}, {"member": "C49-TiSi₂(021)", "note": "CH2NH* moves an atom of the slab by 1.02 Å, so it doesn't simply lie on the face as that was cut.", "rev-vdW-DF2": 0.58, "r²SCAN+rVV10": 0.53, "optB88-vdW": 0.57, "RPBE": 0.75}, {"member": "C54-TiSi₂(111)", "rev-vdW-DF2": 0.29, "r²SCAN+rVV10": 0.29, "optB88-vdW": 0.33, "RPBE": 0.5}, {"member": "C54-TiSi₂(131)", "rev-vdW-DF2": 0.16, "r²SCAN+rVV10": 0.16, "optB88-vdW": 0.2, "RPBE": 0.36}, {"member": "Co(0001)", "rev-vdW-DF2": -0.15, "r²SCAN+rVV10": -0.15, "optB88-vdW": 0.0, "RPBE": 0.14}, {"member": "CoAl(110)", "rev-vdW-DF2": -0.64, "r²SCAN+rVV10": -0.83, "optB88-vdW": -0.45, "RPBE": -0.4}, {"member": "CoSi(100)", "rev-vdW-DF2": 0.32, "r²SCAN+rVV10": 0.27, "optB88-vdW": 0.4, "RPBE": 0.48}, {"member": "CoSi₂(110)", "rev-vdW-DF2": 0.48, "r²SCAN+rVV10": 0.4, "optB88-vdW": 0.43, "RPBE": 0.47}, {"member": "CoSi₂(111)", "rev-vdW-DF2": 0.44, "r²SCAN+rVV10": 0.39, "optB88-vdW": 0.48, "RPBE": 0.55}, {"member": "CsCl-type RuSi(110)", "rev-vdW-DF2": 0.38, "r²SCAN+rVV10": 0.38, "optB88-vdW": 0.49, "RPBE": 0.62}, {"member": "Cu(111)", "rev-vdW-DF2": 0.43, "r²SCAN+rVV10": 0.45, "optB88-vdW": 0.45, "RPBE": 0.36}, {"member": "D0₂₃-ZrAl₃(110)", "rev-vdW-DF2": 0.93, "r²SCAN+rVV10": 1.03, "optB88-vdW": 0.91, "RPBE": 1.14}, {"member": "HfN(100)", "rev-vdW-DF2": 0.21, "r²SCAN+rVV10": -0.09, "optB88-vdW": 0.05, "RPBE": 0.08}, {"member": "HfSi(210)", "rev-vdW-DF2": 0.14, "r²SCAN+rVV10": 0.14, "optB88-vdW": 0.17, "RPBE": 0.41}, {"member": "Ir(111)", "rev-vdW-DF2": -0.31, "r²SCAN+rVV10": -0.39, "optB88-vdW": -0.24, "RPBE": -0.14}, {"member": "IrAl(110)", "rev-vdW-DF2": -0.26, "r²SCAN+rVV10": -0.35, "optB88-vdW": -0.16, "RPBE": -0.08}, {"member": "IrSi(011)", "rev-vdW-DF2": 0.42, "r²SCAN+rVV10": 0.29, "optB88-vdW": 0.55, "RPBE": 0.72}, {"member": "MnP-type RhSi(011)", "rev-vdW-DF2": 0.65, "r²SCAN+rVV10": 0.64, "optB88-vdW": 0.67, "RPBE": 0.88}, {"member": "Mo(110)", "rev-vdW-DF2": -0.61, "r²SCAN+rVV10": -0.74, "optB88-vdW": -0.5, "RPBE": -0.38}, {"member": "Mo(111)", "rev-vdW-DF2": -0.21, "r²SCAN+rVV10": -0.26, "optB88-vdW": -0.15, "RPBE": -0.06}, {"member": "Mo(321)", "rev-vdW-DF2": -0.23, "r²SCAN+rVV10": -0.34, "optB88-vdW": -0.13, "RPBE": 0.03}, {"member": "Mo₃Si(110)", "rev-vdW-DF2": 0.64, "r²SCAN+rVV10": 0.7, "optB88-vdW": 0.73, "RPBE": 0.84}, {"member": "Mo₅Si₃(110)", "rev-vdW-DF2": 0.01, "r²SCAN+rVV10": -0.02, "optB88-vdW": 0.06, "RPBE": 0.23}, {"member": "NbSi₂(10-12)", "rev-vdW-DF2": 0.46, "r²SCAN+rVV10": 0.46, "optB88-vdW": 0.51, "RPBE": 0.64}, {"member": "Ni(111)", "rev-vdW-DF2": 0.05, "r²SCAN+rVV10": -0.02, "optB88-vdW": 0.19, "RPBE": 0.34}, {"member": "NiAl(100)", "rev-vdW-DF2": -0.16, "r²SCAN+rVV10": -0.19, "optB88-vdW": -0.22, "RPBE": 0.0}, {"member": "NiAl(110)", "rev-vdW-DF2": 0.42, "r²SCAN+rVV10": 0.33, "optB88-vdW": 0.45, "RPBE": 0.64}, {"member": "NiSi(010)", "rev-vdW-DF2": -0.31, "r²SCAN+rVV10": -0.55, "optB88-vdW": -0.29, "RPBE": -0.19}, {"member": "NiSi(111)", "rev-vdW-DF2": -0.45, "r²SCAN+rVV10": -0.6, "optB88-vdW": -0.4, "RPBE": -0.2}, {"member": "NiSi₂(111)", "rev-vdW-DF2": 0.64, "r²SCAN+rVV10": 0.65, "optB88-vdW": 0.62, "RPBE": 0.75}, {"member": "Ni₂Al₃(10-11)", "rev-vdW-DF2": 0.06, "r²SCAN+rVV10": 0.07, "optB88-vdW": -0.02, "RPBE": 0.16}, {"member": "Pt(111)", "rev-vdW-DF2": -0.23, "r²SCAN+rVV10": -0.38, "optB88-vdW": -0.1, "RPBE": 0.0}, {"member": "PtSi(011)", "rev-vdW-DF2": 0.07, "r²SCAN+rVV10": -0.07, "optB88-vdW": 0.09, "RPBE": 0.1}, {"member": "Rh(111)", "rev-vdW-DF2": -0.16, "r²SCAN+rVV10": -0.22, "optB88-vdW": -0.06, "RPBE": 0.04}, {"member": "RhAl(110)", "rev-vdW-DF2": 0.14, "r²SCAN+rVV10": 0.13, "optB88-vdW": 0.24, "RPBE": 0.33}, {"member": "Ru(0001)", "rev-vdW-DF2": -0.25, "r²SCAN+rVV10": -0.28, "optB88-vdW": -0.16, "RPBE": -0.08}, {"member": "Ru(10-11)", "rev-vdW-DF2": -0.53, "r²SCAN+rVV10": -0.65, "optB88-vdW": -0.36, "RPBE": -0.23}, {"member": "Ru(10-15)", "rev-vdW-DF2": -0.17, "r²SCAN+rVV10": -0.27, "optB88-vdW": -0.1, "RPBE": -0.03}, {"member": "RuAl(100)", "rev-vdW-DF2": 0.62, "r²SCAN+rVV10": 0.87, "optB88-vdW": 0.53, "RPBE": 0.66}, {"member": "RuAl(110)", "rev-vdW-DF2": -0.44, "r²SCAN+rVV10": -0.59, "optB88-vdW": -0.3, "RPBE": -0.16}, {"member": "ScSi(010)", "rev-vdW-DF2": 0.6, "r²SCAN+rVV10": 0.63, "optB88-vdW": 0.58, "RPBE": 0.72}, {"member": "TaSi₂(10-12)", "note": "CH2NH* moves an atom of the slab by 1.27 Å, so it doesn't simply lie on the face as that was cut.", "rev-vdW-DF2": 0.39, "r²SCAN+rVV10": 0.38, "optB88-vdW": 0.37, "RPBE": 0.63}, {"member": "TiN(100)", "rev-vdW-DF2": 1.07, "r²SCAN+rVV10": 1.14, "optB88-vdW": 1.04, "RPBE": 1.12}, {"member": "TiSi(210)", "rev-vdW-DF2": 0.33, "r²SCAN+rVV10": 0.4, "optB88-vdW": 0.44, "RPBE": 0.71}, {"member": "Ti₅Si₃(0001)", "note": "CH3NH* has no spin in r²SCAN+rVV10, which would make the slab a stronger magnet. Its energy includes rev-vdW-DF2's change with spin less the clean slab's, of -0.04 eV. CH3NH* had the program's warning on its electronic state: unconfirmed state. CH2NH* has no spin in r²SCAN+rVV10, which would make the slab a stronger magnet. Its energy includes rev-vdW-DF2's change with spin less the clean slab's, of -0.02 eV. CH2NH* had the program's warning on its electronic state: unconfirmed state. H* has no spin in r²SCAN+rVV10, which would make the slab a stronger magnet. Its energy includes rev-vdW-DF2's change with spin less the clean slab's, of -0.03 eV. H* had the program's warning on its electronic state: changed order, unconfirmed state.", "rev-vdW-DF2": -0.96, "r²SCAN+rVV10": -1.01, "optB88-vdW": -0.9, "RPBE": -0.72}, {"member": "W(110)", "rev-vdW-DF2": -0.68, "r²SCAN+rVV10": -0.93, "optB88-vdW": -0.54, "RPBE": -0.5}, {"member": "ZrSi₂(021)", "rev-vdW-DF2": 0.5, "r²SCAN+rVV10": 0.45, "optB88-vdW": 0.53, "RPBE": 0.65}, {"member": "hexagonal MoSi₂(10-11)", "rev-vdW-DF2": 0.18, "r²SCAN+rVV10": 0.13, "optB88-vdW": 0.2, "RPBE": 0.31}, {"member": "tetragonal MoSi₂(110)", "rev-vdW-DF2": -0.04, "r²SCAN+rVV10": -0.11, "optB88-vdW": 0.03, "RPBE": 0.27}, {"member": "tetragonal MoSi₂(112)", "rev-vdW-DF2": 0.27, "r²SCAN+rVV10": 0.21, "optB88-vdW": 0.27, "RPBE": 0.46}, {"member": "tetragonal WSi₂(112)", "rev-vdW-DF2": 0.21, "r²SCAN+rVV10": 0.12, "optB88-vdW": 0.21, "RPBE": 0.39}, {"member": "β-Mo₂N(001)", "rev-vdW-DF2": -0.42, "r²SCAN+rVV10": -0.38, "optB88-vdW": -0.28, "RPBE": -0.06}, {"member": "γ-TiAl(110)", "rev-vdW-DF2": 0.26, "r²SCAN+rVV10": 0.26, "optB88-vdW": 0.34, "RPBE": 0.72}, {"member": "δ-Ni₂Si(100)", "rev-vdW-DF2": 0.52, "r²SCAN+rVV10": 0.49, "optB88-vdW": 0.62, "RPBE": 0.62}, {"member": "ε-TaN(10-11)", "rev-vdW-DF2": -0.88, "r²SCAN+rVV10": -0.98, "optB88-vdW": -0.81, "RPBE": -0.58}, {"member": "η₂-CuAl(001)", "rev-vdW-DF2": 0.34, "r²SCAN+rVV10": 0.47, "optB88-vdW": 0.23, "RPBE": 0.48}, {"member": "θ-CuAl₂(001)", "rev-vdW-DF2": 0.04, "r²SCAN+rVV10": 0.14, "optB88-vdW": -0.05, "RPBE": 0.12}, {"member": "θ-CuAl₂(101)", "rev-vdW-DF2": 0.54, "r²SCAN+rVV10": 0.52, "optB88-vdW": 0.52, "RPBE": 0.71}]}, {"quantity": "the barrier, as the rise from the reactants to the highest of them, the top and the products, in eV"}]}